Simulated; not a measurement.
{"formula": "CeRh2Ge2", "space_group": "I4/mmm", "property": "electric field gradients and quadrupole couplings", "method": {"name": "r²SCAN", "program": "dft", "known_error": "In our tests on 74 crystals, none a known magnet or with a U, 83 quadrupole couplings lay typically 10% from the measured ones, but small ones can be far off, and in four salts with nearly degenerate d orbitals Fe's Mössbauer splittings were mostly 1.6 to 3 times too large."}, "notes": ["The gradients are for atoms at rest. Vzz is the tensor's principal value of largest size. A coupling is the size of eQVzz/h, for the isotope's tabulated quadrupole moment Q (Stone, IAEA, INDC(NDS)-0833, 2021).", "Spin–orbit coupling is left out, which can move the gradients at and beside Ce. In our tests it moved some heavy elements' by next to nothing, and Bi's in Bi₂Se₃ by over half.", "The gradients are those of the magnetic state, whose order, uneven filling of the orbitals or slight distortion can give a site a gradient or an asymmetry that the structure's symmetry forbids. Where it makes a site's atoms differ, the largest is given. An NQR line leaves out the hyperfine field of that order, which would split it.", "The remaining notes are on the crystal's structure and ground state.", "r²SCAN leaves the 4f electron of trivalent Ce at the Fermi level, which can make an insulator a metal. A partly filled 4f shell has several states in r²SCAN, and a calculation can end in one that is up to 0.1 eV per atom above the lowest.", "r²SCAN can give a metal moments that are too large, or that the real one lacks, and can choose the wrong order."], "caution": "Some of these results are doubtful; see the notes after them.", "structure": {"cell": {"a": 4.169, "c": 10.473}, "sites": [["Ce", "2a", 0, 0, 0], ["Rh", "4d", 0, 0.5, 0.25], ["Ge", "4e", 0, 0, 0.3745]], "relaxed_in": "r²SCAN", "starting_structure": "a calculated one from the Materials Project"}, "values": {"sites": {"Ce": {"Vzz_1e21_V_per_m2": null}, "Rh": {"Vzz_1e21_V_per_m2": -2.75, "asymmetry": 0.0}, "Ge": {"Vzz_1e21_V_per_m2": 5.35, "asymmetry": 0.0, "Vzz_axis": "along c (towards a neighbouring Ge)", "isotope": "73Ge", "quadrupole_coupling_size_MHz": 25.4, "highest_NQR_line_MHz": 4.23}}}, "ground_state": {"method": "r²SCAN", "program": "dft", "energy_above_hull_meV_per_atom": 0, "magnetic_order": "ferromagnetic", "kind_of_order_is_decided_in_this_method": false}, "notes_on_the_results": {"notes": ["In 10²¹ V/m², Vzz comes out as −5.9 (asymmetry 0.00) at Ce. That isn't given as a value, since the f shell may be partly filled, and this calculation can't be relied on for which of its orbitals are filled.", "By Löwdin's projections, Ge's p orbital along the axis of Vzz holds 0.89 electrons, and the two across it 1.00 each on average. These counts move charge from anions to cations, so they compare only between sites with like neighbours, and to about 0.03 electron. In our tests an imbalance of under 0.2 electron followed the gradient poorly.", "At Rh, a coarser mesh of k-points may change the gradient by up to a quarter, or by 0.04 × 10²¹ V/m² where it is small.", "The remaining notes are on the crystal's structure and ground state.", "Learned potentials relaxed some other structures of this formula and put them higher, and DFT didn't calculate them, so one may still be lower.", "The magnetic order is undecided, since the runs disagree on how the lowest states rank.", "The magnetic order is in doubt, since the runs that ranked the orders may have filled the orbitals differently."]}, "run_times": {"this_property": ["r²SCAN single point with electric field gradients (5 atoms, 4,608 k-points, spin-polarised): 81 s on 16 vCPUs (AMD EPYC).", "r²SCAN single point with electric field gradients (5 atoms, 2,025 k-points, spin-polarised): 2.1 min on 4 vCPUs (AMD EPYC).", "r²SCAN single point (5 atoms, 972 k-points, spin-polarised): 1.8 min on 4 vCPUs (AMD EPYC).", "Together these used 37 vCPU-minutes."]}}